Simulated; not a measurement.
{"formula": "AgNb3O8", "space_group": "Ibam", "property": "point defect", "of": {"defect": "Ag vacancy"}, "method": {"name": "r²SCAN supercell at one k-point, searched from several starting structures in PBEsol, corrected for its size, and set against HSE06's band edges", "program": "VASP 6.6.1, with our DFT code for the band edges and the permittivity, and pydefect 0.10.1 for the correction", "known_error": "This sort of defect wasn't checked systematically, but donors' levels deeper than 0.1 eV were 0.4 eV from measured ones on average, and anion vacancies' 0.6 eV; formation energies were 0.5 eV off for Schottky and Frenkel pairs, nearly all in halides, and a like calculation of neutral oxygen vacancies was 0.8 eV off."}, "notes": ["Charges from +1 to −1 were calculated, in a supercell of 96 atoms whose images lie 10.2 Å apart. There, at one k-point, VASP relaxed eight defect structures with PBEsol, and then, with r²SCAN, the best at each charge that the defect held. A relaxation stops, often at its first step in the second functional, once it is predicted to gain under 4 meV more in the first or 8 meV in the second, and that gain is counted. One that runs out of steps may have up to 50 meV left. The size correction (after Kumagai and Oba) uses a static permittivity of 24 to 75 by axis.", "Only the nearest neighbours are listed, so longer bonds may be left out. In such a compound of Nb, HSE06's gap may be too wide as well as too narrow, and the levels' depths err with it. The edges' error also passes into the formation energies of charged states, and of those with a shallow or localised carrier.", "The remaining notes are on the crystal's structure and ground state.", "The measured crystal that matches it was made under high pressure, and may be only metastable at normal pressure.", "A real form can lie above another if it is made at high pressure or temperature. DFT can also misrank two forms, as r²SCAN puts rutile above anatase, and hcp Co above bcc.", "r²SCAN puts Cu's and Ag's filled d levels too high, so such a compound's gap is typically 0.8 to 1.5 eV too narrow, and can close."], "caution": "Some of these results are doubtful; see the notes after them.", "structure": {"cell": {"a": 7.399, "b": 10.355, "c": 7.049}, "sites": [["Ag", "4a", 0, 0, 0.25], ["Nb", "4b", 0.5, 0, 0.25], ["Nb", "8j", 0.245, 0.2338, 0], ["O", "8j", 0.0125, 0.1682, 0], ["O", "8j", 0.1094, 0.5746, 0], ["O", "16k", 0.1925, 0.3581, 0.1994]], "relaxed_in": "r²SCAN", "starting_structure": "a measured one from the Crystallography Open Database"}, "values": {"host_band_gap_eV": 3.04, "stable_charges": [-1], "further_charges_may_be_stable": true, "transition_levels": [], "formation_energy_with_fermi_level_at_valence_band_top_eV": {"-1": 1.78}, "formation_energy_with_fermi_level_in_mid_gap_eV": 0.26, "growth_for_these_energies": {"chemical_potentials_from_elements_at_0_K_eV": {"Ag": 0.0}, "in_equilibrium_with": ["the phases into which the crystal would decompose, in its place", "elemental Ag", "solid Nb₂O₅ from the Materials Project"]}}, "ground_state": {"method": "r²SCAN", "program": "our DFT code", "energy_above_hull_meV_per_atom": 9, "magnetic_order": "none"}, "notes_on_the_results": {"notes": ["Aligned by the mean electrostatic potential, HSE06's valence-band top lies 0.84 eV below r²SCAN's, and its conduction-band bottom 0.37 eV above r²SCAN's, whose gap is 1.83 eV with the supercell's settings. Unless it is said below, a deep level stays put while those edges move, so its depth changes by that edge's shift.", "It isn't known whether the defect can turn positive.", "At a charge of −1, its 8 nearest O (at first 2.48 to 2.73 Å away) move about 0.05 Å outwards. At a charge of 0 the defect has the localised hole. 63% of its orbital is on one Ag. The Ag's 6 bonds to O, of 2.46 to 2.70 Å, change by between −0.18 and +0.04 Å.", "At a charge of +1 it or the atoms near it can rearrange, but the best such structure that was found misses being stable by 0.56 eV where it comes nearest: one O atom nearby moves 1.1 Å, and then has 1 O at 1.48 Å.", "By these energies the crystal can't form from O₂ at 1000 K and 1 bar (−1.10 eV for O), so, of the growths that its competing phases allow, the one that needs the least of that gas is taken, whether or not it is the best. These energies put the crystal 8 meV per atom above its competing phases, which is within the functional's error, so the chemical potentials are those at which those phases coexist.", "The following capture's numbers are only for information, and aren't settled, since the energy of one of its two charges isn't. At a charge of 0 the defect can capture an electron from the conduction-band bottom, which frees 2.46 eV. The atoms then move, by 1.9 amu^½ Å in mass-weighted distance, and give 0.58 eV to phonons, so the emission peaks at 1.88 eV. Of that relaxation, 0.20 eV is the correction for the cell's size, mostly for the ions' polarisation beyond it. The motion and its forces are only those within the cell. By the forces that set off that motion, the phonons' mean energy is 55 meV, and so the Huang–Rhys factor is 11. That makes the band 0.42 eV wide at half its height in the cold, and 0.47 eV at 300 K. The two states' parabolas cross 1.5 eV up, which is the classical barrier to capture without light. Any error in HSE06's gap passes into these energies.", "A hole traps itself beside it by 0.58 eV, and in the perfect crystal by 0.47 eV, so the defect hardly binds it, and the energy and levels at a charge of 0 aren't counted.", "These numbers aren't settled, and are only for information. With the Fermi level at the valence-band top, the formation energy came out at 1.76 eV at a charge of +1 and 1.20 eV at 0. A localised carrier's energy is from an orbital of the distorted cell without it, and moves with its band edge from r²SCAN to HSE06. Counted from the valence-band top, the runs put the level (0/−1) at 0.58 eV.", "With the Fermi level less than 1.26 eV below the conduction-band bottom its energy is below zero, so it would form until it had pushed the Fermi level back.", "The remaining notes are on the crystal's structure and ground state.", "The crystal lies 9 meV per atom above another structure of this formula, one built by analogy with a form of AgTa₃O₈, in space group P2_1/c."]}, "run_times": {"this_property": ["Our DFT code, r²SCAN single point (24 atoms, 45 k-points): 9 s on 4 vCPUs (Intel Xeon).", "Our DFT code, HSE06 single point with band energies (24 atoms, 45 k-points, bands at 2 k-points): 2.2 min on 16 vCPUs (Intel Xeon).", "Our DFT code, r²SCAN single point with band energies (24 atoms, 4×4×4 k-mesh, bands at 4 k-points): 19 s on 4 vCPUs (Intel Xeon).", "Our DFT code, r²SCAN DFPT Γ-point phonons, permittivity and Born charges with their ground state (24 atoms, 72 k-points, 192-point k-mesh for the field's response in a reduced basis): 39 min on 16 vCPUs (Intel Xeon).", "pydefect, finite-size charge corrections, 14 runs: 2 to 4 s each on 4 vCPUs, summing to 38 s.", "Its runs, timed or not, include those on the perfect crystal, and any on an element, but not those behind its hull of competing phases."]}}